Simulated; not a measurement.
{"formula": "Tl2Hg3Br8", "space_group": "C2/m", "property": "Bader charges", "method": {"name": "r²SCAN+rVV10, with Bader's analysis of the density", "program": "our DFT code", "known_error": "In our tests on over 100 crystals, our DFT code's and VASP's mean charges of an element differed by 0.01 e in the median, and by about 0.3 e at most, in perchlorates, where our DFT code's match a calculation with all the electrons."}, "notes": ["Sites are numbered by element in the order of the structure's list, and are given only where an element's atoms differ by 0.05 e or more.", "A Bader charge is not an oxidation state: in a salt it's usually smaller, and in an alloy it also counts how the atoms share the space.", "Our own script averages the atoms' charges, and gives any maximum of the density on a bond between two like atoms of a non-metal or metalloid to those atoms.", "The values leave out spin–orbit coupling.", "The remaining notes are on the crystal's structure and ground state.", "Without spin–orbit coupling, the gap in r²SCAN+rVV10 of a halide of Tl or Pb is typically about 10% too narrow."], "caution": "The crystal's structure or ground state is in some doubt; see the notes after the results.", "values": {"mean_charges_e": {"Tl": 0.72, "Hg": 0.71, "Br": -0.45}, "charges_of_unlike_sites_e": {"Br1": -0.4, "Br2": -0.52, "Br3": -0.44}, "mean_basin_volumes_Å3": {"Tl": 31.7, "Hg": 24.6, "Br": 36.2}}, "structure": {"cell": {"a": 15.034, "b": 10.808, "c": 5.724, "beta": 106.36}, "sites": [["Tl", "4i", 0.2707, 0, 1.0302], ["Hg", "2a", 0, 0, 0], ["Hg", "4h", 0, 0.3084, 0.5], ["Br", "4i", 0.12, 0, 0.3951], ["Br", "4i", 0.3913, 0, 0.618], ["Br", "8j", 0.1129, 0.2384, 0.8956]], "relaxed_in": "r²SCAN+rVV10", "starting_structure": "a calculated one from the Alexandria database"}, "ground_state": {"method": "r²SCAN+rVV10", "program": "our DFT code", "energy_above_hull_meV_per_atom": 46, "magnetic_order": "none"}, "notes_on_the_results": {"notes": ["The basins leave out 4% of the cell, where the density is under 0.001 electrons per bohr³.", "The remaining notes are on the crystal's structure and ground state.", "The crystal's relaxation moved far from the starting structure."]}, "run_times": {"this_property": ["Our DFT code, r²SCAN+rVV10 single point with Bader charges (13 atoms, 105 k-points): 13 s on 16 vCPUs (Intel Xeon)."]}}